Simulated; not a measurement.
{"formula": "CsNaMoO4·2H2O", "space_group": "P2_12_12_1", "property": "surface energy and band edges", "of": {"face": "(1 0 1)", "termination": "O, with Cs at 0.20 Å beneath it as cut"}, "method": {"name": "r²SCAN on a slab, with HSE06 for the band edges that are marked so", "program": "dft", "known_error": "In our tests on ten faces, ionisation energies were on average 0.4 eV off in HSE06 and 0.8 in r²SCAN, and up to 1.1 and 1.7 too low (MgO), and seven faces' affinities 0.3 and 0.4 eV off on average, and up to 0.9 and 1.2; the surface energy is untested."}, "notes": ["The band edges are the crystal's own, and leave out the face's states in the gap.", "The cut parts a slightly buckled plane of atoms, and a face that ends in the whole plane can have very different values.", "The slab is bare and stoichiometric. A learned potential (PET-OMat) chose its cut and starting positions, from which r²SCAN relaxed it, with its middle held. A reconstruction may have been missed.", "The remaining notes are on the crystal's structure and ground state.", "In a wide-gap oxide of Ti, V, Nb, Ta, Mo or W, the gap in r²SCAN is typically 0 to 15% below the measured edge of absorption, by our tests."], "structure": {"cell": {"a": 6.356, "b": 8.594, "c": 13.627}, "sites": [["Cs", "4a", 0.0659, 0.1442, 0.1406], ["Na", "4a", 0.1318, 0.2405, 0.4934], ["Mo", "4a", 0.0604, 0.089, 0.8608], ["O", "4a", 0.0395, 0.2675, 0.9246], ["O", "4a", 0.1001, 0.9396, 0.9478], ["O", "4a", 0.1209, 0.578, 0.9121], ["O", "4a", 0.1303, 0.707, 0.1288], ["O", "4a", 0.1766, 0.5569, 0.7056], ["O", "4a", 0.2262, 0.9004, 0.2782], ["H", "4a", 0.1332, 0.5848, 0.8407], ["H", "4a", 0.0909, 0.4671, 0.9228], ["H", "4a", 0.1709, 0.7801, 0.181], ["H", "4a", 0.1825, 0.6065, 0.1527]], "relaxed_in": "r²SCAN", "starting_structure": "a measured one from the Crystallography Open Database", "slab": {"atoms": 156, "thickness_A": 17.3, "surface_cell": {"a": 8.59, "b": 15.04, "gamma": 90.0}}}, "values": {"surface_energy_J_per_m2": 0.22, "ionisation_energy_eV": 6.44, "electron_affinity_eV": 1.32, "ionisation_energy_hse06_eV": 7.2, "electron_affinity_hse06_eV": 0.98, "gap_at_face_eV": 4.95, "filled_surface_states_above_valence_top_eV": 0.17, "tensile_surface_stress_averaged_over_directions_N_per_m": 0.2, "outer_atoms_move_out_from_slab_middle_A": {"O": -0.06}}, "ground_state": {"method": "r²SCAN", "program": "dft", "energy_above_hull_meV_per_atom": 0, "magnetic_order": "none"}, "notes_on_the_results": {"notes": ["The cut breaks 6.2 Cs–O (2.99 to 3.23 Å) and 4.6 Na–O (2.37 to 2.48 Å) bonds per nm², besides 7.7 Cs–O (3.42 to 3.78 Å) contacts, for the two new faces together."]}, "run_times": {"this_property": ["The learned potential PET-OMat, first guess at the structure, which DFT may not use (52 atoms): 14 s on 4 vCPUs (AMD EPYC).", "The learned potential PET-OMat, screening and relaxations of candidate slabs, 4 runs: from 4.4 min (at most 128 atoms, 1 face) to 19 min (at most 200 atoms, 6 faces) on 16 vCPUs (AMD EPYC), summing to 44 min.", "r²SCAN relaxation in a fixed cell, 8 runs (cell with vacuum): from 27 s (52 atoms, 6 k-points, 7 steps) to 4.3 min (156 atoms, 6 k-points, 7 steps) on 16 vCPUs, summing to 13 min.", "r²SCAN single point, 13 runs: from 10 s (52 atoms, 24 k-points) to 2.5 min (156 atoms, 8 k-points, cell with vacuum) on 16 vCPUs, summing to 10 min.", "r²SCAN single point, 2 runs (52 atoms, 4 k-points, cell with vacuum): 47 s each on 4 vCPUs (Intel Xeon).", "r²SCAN single point with band energies, 5 runs: from 8 s (52 atoms, 18 k-points, bands at 1 k-point) to 3.5 min (104 atoms, 12 k-points, bands at 16 k-points, cell with vacuum) on 16 vCPUs, summing to 9.1 min.", "r²SCAN single point with band energies (52 atoms, 8 k-points, bands at 1 k-point): 26 s on 4 vCPUs (Intel Xeon).", "HSE06 single point with band energies (52 atoms, 8 k-points, bands at 3 k-points): 39 s on 32 vCPUs (Intel Xeon).", "HSE06 single point, 4 runs (cell with vacuum): from 26 s (52 atoms, 4 k-points) to 70 s (104 atoms, 2 k-points) on 16 vCPUs (AMD EPYC), summing to 2.9 min.", "Together these used 22 vCPU-hours.", "These runs were for 4 cuts of its faces together."]}}